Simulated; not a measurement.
{"formula": "YCo2SiP", "space_group": "I4mm", "property": "magnetic ground state among collinear orders", "method": {"name": "r²SCAN", "program": "dft", "known_error": "On metals of V to Ni other than oxides and halides in our tests, it told rightly whether a magnet has a net moment or is an antiferromagnet in 82 of 96, made strong magnets' net moments 14% too large on average, and gave moments to 13 of 22 that have no magnetic order. Its competing phases and elements may have used any of our builds. Put on one zero, their energies agreed within 0.13 meV per atom in nine of ten, but about one magnetic run in fifty ended in another state."}, "notes": ["The moments are spins alone, and a site's is that within a sphere whose radius is about 0.4 of its atom's shortest bond.", "The polarisation is averaged over about 0.1 eV.", "Moments that are too large can reverse the polarisation's sign, as they do in iron.", "r²SCAN puts the magnetic metals Cr, Fe and Co too low in energy beside many of their compounds, so one that has been made can seem unstable, most of all where that element is among its competing phases.", "In our tests r²SCAN made most magnetic metals' net moments too large, a few by over half. A weak moment can be several times too large, and even a large one may not be real."], "caution": "Some of these results are doubtful; see the notes after them.", "structure": {"cell": {"a": 3.881, "c": 9.376}, "sites": [["Y", "2a", 0, 0, 0], ["Co", "4b", 0, 0.5, 0.2459], ["Si", "2a", 0, 0, 0.3689], ["P", "2a", 0, 0, 0.6295]], "relaxed_in": "r²SCAN", "starting_structure": "a calculated one from the Open Quantum Materials Database"}, "values": {"magnetic_order": "ferromagnetic", "kind_of_order_is_decided_in_this_method": true, "net_moment_μB_per_formula_unit": 1.29, "magnetisation_T": 0.21, "site_moments_μB": {"Co": 0.72}, "spin_polarisation_at_fermi_level_percent": 15, "list_of_orders": [{"order": "parallel spins", "energy_meV_per_magnetic_atom": 0}, {"order": "spins opposed in none of the Co–Co pairs at 2.74 Å and all at 4.69 Å", "energy_meV_per_magnetic_atom": 10.1}, {"order": "spins opposed in 1/4 of the Co–Co pairs at 2.74 Å and none at 4.69 Å", "energy_meV_per_magnetic_atom": 36}, {"order": "spins opposed in half of the Co–Co pairs at 2.74 Å and all at 4.69 Å", "energy_meV_per_magnetic_atom": 42}]}, "ground_state": {"method": "r²SCAN", "program": "dft", "energy_above_hull_meV_per_atom": 16}, "notes_on_the_results": {"notes": ["By their coarse meshes of k-points, the list's energies can be several meV off.", "This is the lowest state found from ten collinear starts. The list's distances and energies, per Co, are from rougher runs with fewer k-points, on the structure relaxed from parallel spins. With the two compared states relaxed and with the full k-points, the best other state lies 8.6 meV per Co higher. The list leaves out further states, from +44 up."]}}